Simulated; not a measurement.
{"formula": "SrVSi2O6", "space_group": "C2/c", "property": "electronic permittivity and Born charges", "method": {"name": "HSE06 perturbation theory, with the ions held, on the structure from r²SCAN+U (U = 1 eV on V), in its magnetic order", "program": "dft", "known_error": "In our tests of HSE06 on 15 magnetic insulators, beside four in which it gave no value or didn't finish, the electronic permittivity was typically 6% from the measured one, and no crystal's mean error was much over 10%, except in two compounds of Eu, whose values were 20 and 51% too high."}, "notes": ["The indices and the reflectance, at normal incidence, hold well below the gap and above the vibrations, and the polarisability is by Clausius and Mossotti's relation. A single permittivity is a mean over directions, and the single index and the reflectance follow from the mean electronic permittivity. The principal indices are listed lowest first, and the birefringence is their spread.", "Tensors have x along a and y in the plane of a and b, and a Born tensor is that of the atom at its site's listed position, with a row for each direction of the field. An element's sites are numbered in the structure's order.", "The structure's stability wasn't tested in HSE06.", "The remaining notes are on the crystal's structure and ground state.", "In our tests on oxides, the gap in r²SCAN with a U missed measured ones by 0.5 eV on average, and was about as often too wide as too narrow.", "r²SCAN+U can choose the wrong magnetic order, or give one to a crystal that really has none."], "structure": {"cell": {"a": 9.975, "b": 9.307, "c": 5.26, "beta": 103.8}, "sites": [["Sr", "4e", 0, 0.1969, 0.25], ["V", "4e", 0, 0.592, 0.25], ["Si", "8f", 0.2149, 0.0908, 0.782], ["O", "8f", 0.1196, 0.4176, 0.1471], ["O", "8f", 0.1437, 0.2424, 0.7042], ["O", "8f", 0.1536, 0.0156, 0.0197]], "relaxed_in": "r²SCAN+U (U = 1 eV on V)", "starting_structure": "a guess, made by putting other elements into another crystal's structure, and relaxing or resizing it with learned potentials"}, "values": {"electronic_permittivity": 3.06, "refractive_index": 1.75, "principal_refractive_indices": [1.729, 1.753, 1.77], "birefringence": 0.041, "reflectance_below_the_gap": 0.074, "electronic_polarisability_Å3_per_formula_unit": 11.5, "electronic_permittivity_tensor": [[3.0, 0, 0.04], [0, 3.07, 0], [0.04, 0, 3.12]], "born_charges_e": [{"site": "Sr", "mean": 2.58, "tensor": [[2.41, 0, 0.07], [0, 2.61, 0], [0.07, 0, 2.71]]}, {"site": "V", "mean": 1.96, "tensor": [[1.99, 0, 0.17], [0, 2.08, 0], [0.14, 0, 1.8]]}, {"site": "Si", "mean": 3.31, "tensor": [[3.26, -0.31, 0.06], [-0.06, 3.24, -0.11], [0.11, -0.05, 3.43]]}, {"site": "O1", "mean": -1.8, "tensor": [[-2.17, 0.23, -0.22], [0.16, -1.57, -0.08], [-0.26, -0.1, -1.68]]}, {"site": "O2", "mean": -1.83, "tensor": [[-1.71, 0.6, -0.2], [0.56, -2.15, 0.13], [-0.17, 0.05, -1.64]]}, {"site": "O3", "mean": -1.94, "tensor": [[-1.58, -0.18, 0.24], [-0.15, -1.87, 0.58], [0.21, 0.67, -2.37]]}]}, "ground_state": {"method": "r²SCAN+U", "program": "dft", "energy_above_hull_meV_per_atom": 0, "magnetic_order": "antiferromagnetic"}, "run_times": {"this_property": ["HSE06 single point (20 atoms, 24 k-points, spin-polarised): 24 s on 16 vCPUs (AMD EPYC).", "HSE06 DFPT permittivity and Born charges with their ground state (20 atoms, 24 k-points, further k-points of its own for the field's response, spin-polarised): 5.4 min on 32 vCPUs (Intel Xeon).", "Together these used 3.0 vCPU-hours."]}}